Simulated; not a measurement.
{"formula": "CaMg3(CO3)4", "space_group": "R32", "property": "lattice thermal conductivity", "of": {"temperature_K": 600}, "method": {"name": "the phonons' Boltzmann equation with three-phonon, four-phonon and isotope scattering, and wave-like tunnelling between branches, on forces from r²SCAN", "program": "The DFT code, and phono3py 4.13, with our own scripts for the force constants, the four-phonon rates and the isotopes' scattering", "known_error": "In our test of r²SCAN near 300 K on 44 crystals that are bonded in three dimensions, it lay typically 13% above single crystals' measured values and 50% above polycrystals', and one in ten was off by a factor of 2. Our first tests had four-phonon rates from the quartic constants alone. With this record's method, on r²SCAN's or r²SCAN+rVV10's forces from the DFT code, 68 crystals' conductivities near 300 K lay a median of 12% above their measured values, and missed them by a factor of 1.3 on average. Most of those have no molecular ion."}, "notes": ["The conductivity is a mean over directions, for the perfect lattice as it is at 0 K, whether or not that survives to this temperature.", "The force constants were fitted to the forces in 70 randomly displaced supercells, with Born charges found by perturbation theory with r²SCAN.", "The strongest bonds set the cubic forces' share, which says little of a loosely held atom.", "The carriers' medians are weighted by the heat that each mode carries, and that of the free path needn't be the product of the other two. These medians follow whichever modes still carry the heat, so more scattering can raise them.", "Branches are counted from the lowest at each wavevector.", "The phonons' mesh has 375 wavevectors, and a listed mode's share of the heat is that of all its equivalent wavevectors together. The modes nearest Γ also stand for the longer waves that the mesh misses, so their shares, and those of the lowest frequencies, depend on the mesh. The four-phonon rates are sampled at random, so the lifetime and share of a mode that is scattered mostly that way can be far off.", "Tunnelling between branches is in the conductivity, and is left out of the shares of the heat and of the medians.", "The grains' walls are taken to scatter every phonon. The values by axis within one grain have the bulk crystal's tunnelling.", "An element's sites are numbered in the order in which the structure lists them.", "Wavevectors q are in the reciprocal axes of the conventional cell. After ≡ comes the shortest equivalent one.", "The remaining notes are on the crystal's structure and ground state.", "The gap in r²SCAN is typically 20 to 30% too narrow, by our tests."], "values": {"conductivity_W_per_m_K": 2.5, "conductivity_by_axis_W_per_m_K": {"a": 2.5, "b": 2.5, "c": 2.7}, "isotopically_pure_conductivity_W_per_m_K": 2.5, "conductivity_in_100_nm_grains_W_per_m_K": 2.4, "conductivity_by_axis_within_one_100_nm_grain_W_per_m_K": {"a": 2.4, "b": 2.4, "c": 2.5}, "frequency_below_which_heat_is_carried_in_100_nm_grains_cm-1": {"50%": 119, "90%": 344}, "percent_of_heat_by_the_lowest_three_branches_in_100_nm_grains": 48, "lattice_thermal_diffusivity_mm2_per_s": 0.76, "isochoric_heat_capacity_MJ_per_m3_K": 3.34, "heat_carriers": {"median_free_path_nm": null, "median_speed_km_per_s": 3.1, "median_lifetime_ps": null, "percent_of_heat_capacity_that_carries_half_the_heat": null}, "frequency_below_which_heat_is_carried_cm-1": {"50%": 114, "90%": 329}, "percent_of_heat_by_frequency_cm-1": {"0 to 200": 78, "200 to 400": 15, "400 to 600": 2, "600 to 800": 0, "800 to 1000": 0, "1000 to 1200": 0, "1200 to 1400": 0, "1400 to 1600": 5}, "percent_of_heat_by_branch": {"1": 16, "2": 21, "3": 13, "4": 8, "5": 5, "6": 3, "7 to 60": 33}, "modes_that_carry_the_most_heat": [{"branch": 2, "at": "q = (1/5, 0, 1/5)", "equivalent_wavevectors": 6, "frequency_cm-1": 50, "speed_km_per_s": 4.4, "lifetime_ps": null, "percent_of_heat": null}, {"branch": 2, "at": "q = (1/5, 0, 0)", "equivalent_wavevectors": 6, "frequency_cm-1": 40, "speed_km_per_s": 5.1, "lifetime_ps": null, "percent_of_heat": null}, {"branch": 3, "at": "q = (0, 0, 1/5)", "equivalent_wavevectors": 2, "frequency_cm-1": 59, "speed_km_per_s": 6.8, "lifetime_ps": null, "percent_of_heat": null}, {"branch": 1, "at": "q = (0, 1/5, 1/5)", "equivalent_wavevectors": 6, "frequency_cm-1": 52, "speed_km_per_s": 4.5, "lifetime_ps": null, "percent_of_heat": null}, {"branch": 1, "at": "q = (1/5, 0, 1/5)", "equivalent_wavevectors": 6, "frequency_cm-1": 36, "speed_km_per_s": 3.3, "lifetime_ps": null, "percent_of_heat": null}, {"branch": 1, "at": "q = (1/5, 0, 0)", "equivalent_wavevectors": 6, "frequency_cm-1": 26, "speed_km_per_s": 3.0, "lifetime_ps": null, "percent_of_heat": null}, {"branch": 2, "at": "q = (0, 1/5, 1/5)", "equivalent_wavevectors": 6, "frequency_cm-1": 59, "speed_km_per_s": 4.7, "lifetime_ps": null, "percent_of_heat": null}, {"branch": 1, "at": "q = (1/5, 1/5, 1/5)", "equivalent_wavevectors": 12, "frequency_cm-1": 58, "speed_km_per_s": 4.3, "lifetime_ps": null, "percent_of_heat": null}], "heat_capacity_weighted_anharmonic_linewidth_percent_of_frequency": 3.9, "cubic_forces_at_classical_thermal_displacements_percent_of_harmonic": 18, "four_phonon_percent_of_heat_carrying_phonons_scattering": 29, "tunnelling_percent_of_conductivity": 35}, "structure": {"cell": {"a": 9.507, "c": 7.773}, "sites": [["Ca", "3a", 0, 0, 0], ["Mg", "9d", 0.5438, 0, 0], ["C", "3b", 0, 0, 0.5], ["C", "9e", 0.4553, 0, 0.5], ["O", "9e", 0.5909, 0, 0.5], ["O", "9e", 0.8649, 0, 0.5], ["O", "18f", 0.0106, 0.2088, 0.1826]], "relaxed_in": "r²SCAN", "starting_structure": "a measured one from the Crystallography Open Database"}, "ground_state": {"method": "r²SCAN", "program": "dft", "energy_above_hull_meV_per_atom": 5, "magnetic_order": "none"}, "notes_on_the_results": {"notes": ["The isotopes' scattering is by Tamura's formula, with each atom's density of modes from our own sum over 16,666 wavevectors, in place of phono3py's widths.", "The four-phonon rates are our own sum of the golden rule. Beside the quartic constants, their amplitude has the cubic ones in second order, which cancel much of the quartic term where stiff bonds swing.", "Resonances, which the three-phonon rates already count, are subtracted from the four-phonon ones, and a rate that then falls below zero is set to zero.", "In a piezoelectric crystal single modes' lifetimes are sensitive to the dynamical quadrupoles, which are left out. So the listed modes have no lifetimes or shares of the heat, and only the speed is given for the carriers.", "The conductivity would be 33% higher without four-phonon scattering, and unchanged in the relaxation-time approximation.", "Our own correction for the longest sound waves, which phono3py's mesh samples poorly, gives 7% of the conductivity.", "Tunnelling isn't calculated again for the mean values without four-phonon scattering, with one isotope of each element and in grains, but is held at 0.88 W/(m K).", "By the fitted force constants, the lowest optical mode at Γ is 64 cm⁻¹, with 64% of its kinetic energy on O (33% on O1 and 27% on O3) and 28% on Ca; and the lowest mode of the waves that double the cell, at q = (0, 1/2, 1) ≡ (1/2, 1/2, 0), is 47 cm⁻¹, with 84% of its kinetic energy on O (68% on O1 and 11% on O3).", "A separate calculation of its harmonic spectrum, by frozen waves, found no imaginary mode at its own wavevectors."]}, "run_times": {"this_property": ["Drawing of randomly displaced supercells: 3 s on 4 vCPUs (Intel Xeon).", "r²SCAN single point, 62 runs: from 7 s (80 atoms, 4 k-points) to 23 s (100 atoms, 9 k-points) on 16 vCPUs, summing to 11 min.", "r²SCAN single point, 12 runs: from 13 s to 16 s (both of those: 60 atoms, 4 k-points) on 4 vCPUs (AMD EPYC), summing to 2.9 min.", "r²SCAN DFPT permittivity and Born charges with their ground state (20 atoms, 54 k-points, further k-points of its own for the field's response): 8 s on 16 vCPUs (AMD EPYC).", "phono3py and our own script, phonon Boltzmann transport with three-phonon scattering and randomly sampled four-phonon processes, after a fit of force constants to given forces (20 atoms, 375 three-phonon q-points): 13 min on 16 vCPUs (AMD EPYC).", "Together these used 6.6 vCPU-hours."]}}